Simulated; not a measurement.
{"property": "migration barrier of a dopant or an impurity", "host": "LaAlO3", "host_structure": "rhombohedral", "guest": "Ag", "defect": "interstitial Ag", "charge": 1, "unpaired_electrons": 0, "choice_of_charge": "A rough first look in r²SCAN tried the charges +2, +1 and 0, and set aside 0, for which it had no lowest form that held its carriers. This one was taken as the lowest of the rest over part of the gap. It needn't be the stable one at a given Fermi level.", "definition": "The highest point of the lowest path that was found on which the guest can travel without end in at least one direction, counted from the defect's lowest form (a form is a relaxed local minimum), at a fixed charge and spin. As for diffusion in equilibrium, the path needn't pass through that form, though a guest that starts there has to get out of it first. The guest may take a host atom's site while that atom stays beside it (within 3.3 Å for the lowest form, unless the path has a lower one, and about 4.7 Å on the way, or 0.3 Å more in the larger cell). It leaves out the energy to form the defect, and any trapping at others.", "method": "Plane-wave PAW DFT in our DFT code, on the host's r²SCAN lattice, with the supercell fixed and all atoms free. Forms were relaxed from many starts and joined by climbing-image elastic bands, in r²SCAN at 420 eV, in 80 sites with one mean-value k-point. The search then went on from its low forms and hops in 270 sites with the Γ point. In all it took 52 relaxations and 31 bands in r²SCAN. r²SCAN's barrier is from single points on the deciding structures, at 520 eV with one mean-value k-point. HSE06's adds to each of those the change from r²SCAN to HSE06 in the 80-site cell, where both relaxed the forms and the bands. HSE06 had no search of its own. The barrier has no spin polarisation. Single points at 420 eV, with the searches' k-points, then tested the lowest form and the highest saddle against r²SCAN's triplet and, if that lay under 2.5 eV above, against a start with opposite spins. Warnings about magnetism can come from those. A charged cell has a uniform background, and no correction, which would nearly cancel in a barrier. There is no zero-point, thermal, spin–orbit or added dispersion term.", "known_errors": "Against measured barriers of interstitials, r²SCAN missed 13 in covalent semiconductors, mostly silicon, by 0.11 eV on average (at worst 0.75 too low); 5 of H, Li and He in TiO₂, SnO₂ and In₂O₃ by 0.42 eV on average (at worst 1.15 too low); and 10 loosely measured ones, most in nitrides, by 0.43 eV on average (at worst 1.15 too low). HSE06 did about as well. None was of a halogen or in HfO₂, ZrO₂ or Al₂O₃, and a measured barrier can include trapping or be along a harder direction. The search can miss a lower form or path. A second one, with other random starts and twice the effort, moved 3 of 97 barriers by over 0.1 eV. VASP, on the same structures, came within 0.02 eV of 18 r²SCAN barriers of closed-shell defects in hosts with a gap, on average, and 0.11 at worst.", "migration_barrier_eV": {"r2SCAN": 1.25, "HSE06": 1.17}, "r2SCAN_barrier_is_for_travel": "in all three dimensions, to within about 0.05 eV", "directions": {"about": "These are r²SCAN's as relaxed, and those by extent count from form A. Directions and planes are in the conventional cell, and stand for their equivalents, which together may span more dimensions than one path does. All but the lowest had a lighter search, and so are upper bounds.", "r2SCAN_barriers_by_extent_of_travel_eV": {"within the (0 0 1) plane": 1.23, "in all three dimensions": 1.26}}, "path": {"about": "Structures and energies here are r²SCAN's as relaxed, before the final single points, and energies count from form A. A letter stands for all of a form's copies by symmetry, and a hop may be taken either way. Up to five of the lowest forms are listed, with those on the path. Other atoms than those named may lie well off their sites.", "forms": {"A": {"r2SCAN_energy_eV": 0.0, "is": "Ag between the sites. Nearest to the guest are 4 O at 2.14 to 2.19 Å and 2 La at 2.51 to 2.52 Å."}}, "hops": [{"hop": 1, "between": ["A", "A"], "largest_moves": "Ag by 2.7 Å", "r2SCAN_energies_along_it_eV": [0.0, 0.05, 0.38, 0.88, 1.23, 0.8, 0.33, 0.1, 0.0], "is_the_highest": true}], "a_sequence_of_hops_that_repeats": [1, 1], "at_the_highest_saddle": "Nearest to the guest are 1 O at 1.96 Å, 2 O at 2.20 to 2.23 Å, 1 Al at 2.29 Å and 1 La at 2.39 Å.", "in_HSE06": "Its value is from another path than this one, which comes close in r²SCAN."}, "r2SCAN_as_relaxed_by_sites_in_the_supercell_eV": {"80": 1.26, "270": 1.23, "80, for the larger cell's form and saddle": 1.38}, "structures": {"about": "The cells are the host's r²SCAN ones. The atoms are those within 4.5 Å of the guest, in Å from it, as r²SCAN relaxed them. The saddle needn't lie beside the lowest form.", "space_group": "R-3c (167)", "conventional_cell_ang": [[5.368, 0.0, 0.0], [-2.684, 4.649, 0.0], [0.0, 0.0, 13.11]], "supercell_ang": [[-8.052, -4.649, 13.11], [-8.052, 4.649, -13.11], [0.0, -9.297, -13.11]], "lowest_form": ["Ag 0.00 0.00 0.00", "O -0.08 -1.70 -1.30", "O 0.08 1.71 1.29", "O -1.62 -0.85 1.19", "O 1.62 0.85 -1.20", "La 1.77 -1.05 1.45", "La -1.77 1.05 -1.45", "Al 1.37 -0.79 -2.25", "Al -1.38 0.80 2.25", "Al 1.38 2.39 0.00", "Al -1.38 -2.39 0.00", "O 0.11 -2.94 1.11", "O -0.12 2.95 -1.12", "O -0.04 -0.16 3.27", "O 0.04 0.16 -3.27", "O 2.61 -1.69 -1.06", "O -2.61 1.69 1.06", "O 2.78 1.67 1.10", "O -2.78 -1.67 -1.11", "La 1.32 -3.87 -1.10", "La -1.35 -2.33 3.27", "La -1.33 3.87 1.09", "La 1.35 2.33 -3.27", "La 1.34 2.33 3.30", "O 4.05 -0.76 1.07", "O 2.68 0.07 3.31", "O -2.68 -0.07 -3.31", "O -4.05 0.76 -1.08", "La -1.35 -2.33 -3.30", "La 4.05 0.77 -1.11", "La -4.05 -0.77 1.10", "O 1.27 -2.27 -3.39", "O -1.28 2.27 3.39", "O 1.27 3.96 1.00", "O -1.28 -3.96 -1.01", "O 2.78 -0.12 -3.28", "O -2.79 0.12 3.28", "O 2.60 3.24 -1.13", "O -2.61 -3.24 1.13", "O 1.52 -2.40 3.39", "O 2.83 -3.19 1.19", "O -1.52 2.40 -3.39", "O -2.83 3.19 -1.19"], "highest_saddle": ["Ag 0.00 0.00 0.00", "O 0.35 -1.68 0.95", "O 1.09 1.70 0.89", "O -1.64 1.30 0.77", "Al -0.24 0.81 2.13", "La -0.32 0.85 -2.21", "O -1.43 -1.57 -1.51", "O 2.20 0.56 -1.50", "Al -0.14 -2.72 -0.47", "O 1.22 -1.98 -1.60", "La 2.65 -1.06 0.69", "La -2.93 -0.99 0.65", "O 1.18 0.06 2.96", "O -1.46 -0.32 2.84", "Al 2.45 2.14 -0.45", "O -2.98 0.62 -1.58", "O 1.14 3.02 -1.57", "O -1.52 2.86 -1.62", "Al -2.89 2.15 -0.46", "O -1.63 -3.24 0.60", "Al 2.46 -0.97 -2.61", "O -0.50 2.24 3.02", "La -0.22 3.75 0.64", "La -0.23 -2.58 2.94", "O 1.05 -0.30 -3.84", "O 3.76 1.23 0.61", "O 1.16 -3.83 0.42", "Al -2.89 -0.97 -2.63", "O -1.66 -0.03 -3.88", "O 2.31 -2.51 2.78", "La 2.53 2.18 2.86", "O -0.44 -4.10 -1.63", "O 3.90 -1.59 -1.52"]}, "warnings_in_any_run_including_those_set_aside": {"cutoff_below_recommended": "The cutoff of 420 eV is below the recommended 500 eV.", "changed_orbitals": "An atom's p, d or f electrons moved to other orbitals or atoms between two SCF runs.", "neb_end_point": "The last end point has a residual force of 0.0537 eV/Å, so the barrier from this end point is underestimated."}, "run_times": ["a first look at one charge, with several r²SCAN relaxations side by side, in our DFT code (81 atoms): 218 s on 16 vCPUs (AMD EPYC).", "a stretch of the search, which is many r²SCAN relaxations and elastic bands, in our DFT code, 2 runs (81 to 271 atoms): 2,430 to 3,954 s each on 16 vCPUs (AMD EPYC).", "r²SCAN single point, in our DFT code, 2 runs (81 atoms): 18 to 21 s each on 16 vCPUs (AMD EPYC).", "r²SCAN single point, at the higher cutoff and on the finer mesh, in our DFT code, 4 runs (271 atoms): 90 to 103 s each on 16 vCPUs (AMD EPYC).", "relaxations in r²SCAN and then in HSE06, in our DFT code (81 atoms): 55 s on 16 vCPUs (AMD EPYC).", "elastic bands in r²SCAN and then in HSE06, with their ends' relaxations, in our DFT code, 3 runs (81 atoms): 361 to 533 s each on 16 vCPUs (AMD EPYC).", "HSE06 single point, in our DFT code (81 atoms): 55 s on 16 vCPUs (AMD EPYC).", "r²SCAN single points that test a closed shell against spin-polarised states, in our DFT code, 3 runs (81 to 271 atoms): 46 to 220 s each on 16 vCPUs (AMD EPYC)."]}